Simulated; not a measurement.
{"material": "amorphous SiO₂/largely crystalline HfO₂ with an oxide layer of 75% Ge and 25% Dy", "family": "dipole layers between amorphous silica and largely crystalline hafnia", "design": {"dopant": "Dy", "codopant": "Ge", "share": 75}, "added_cations_1e14_per_cm2": {"Dy": 1.81, "Ge": 5.44}, "method": "Learned potentials made this structure. NEP89 quenched the two films, and PET-MAD relaxed them, and then, with every mass set to 25 u, melted the middle of the stack at 5000 K, held it at 3200 K for 4.5 ps, cooled it to 1400 K in 9 ps and then to 100 K, and relaxed it. r²SCAN in our DFT code at 500 eV (PAW, Γ point, dipole correction) then relaxed it for up to 12 steps, towards 0.12 eV/Å. Atoms tagged 0 stayed where the potentials put them, and those tagged 2 moved as one body. The undoped stacks' and crystalline oxides' values were calculated beforehand in our DFT code, with the same PAW files. A threshold shift is the vacuum step of a blank, which is the same stack with a layer of HfO₂, less this stack's. The learned potential is poor for open 4f shells, so it melted Y in place of Dy, and only the DFT relaxation tells the two apart. There Dy is trivalent, with its 4f electrons held in the core, so their levels are left out of the gap.", "check_against_measurements": "This method missed its check: for six elements, differences between mean shifts were 0.32 V off, where 0.25 was allowed and predicting no change gives 0.44. That supports a large change's direction, and not its size. The other quantities are unchecked. Measured with Dy alone, in other stacks: about −0.25 V from a 1 nm cap, of which an unknown share reached the interface (Van Elshocht et al., Journal of Vacuum Science and Technology B 27, 209, 2009). No measured shift was compared for Ge.", "limits": "There is no silicon channel, gate metal or fixed charge, and the layer was put at the interface by hand. The potentials have no explicit long-range electrostatics. PET-MAD's energies favour large dipoles more than r²SCAN's do, so it probably exaggerates differences between layers. The slab's free faces can set its gap. The melt's height is fixed by an assumed volume for each oxide, which the added thickness mostly repeats.", "note": "This is one small glass. Its step scatters from glass to glass by 0.6 to 1.2 V, depending on the layer, so only the mean of many is a prediction. A state's shares are as our DFT code divides it among the atoms, and another division would give other shares.", "caution": "Some of these results are doubtful; see the notes after them.", "zero_of_the_shifts": "The blank only adds HfO₂ to HfO₂, which should shift nothing, yet its vacuum step lies 0.26 ± 0.05 V from that of the stack with no layer, for an unknown cause. So the zero of these shifts is unsure by about that much, and those from the blank were mostly more negative than the measured ones. This layer's mean shift is negative from the blank and positive from the stack with no layer, so the calculation doesn't show which way it moves a threshold.", "threshold_shift_of_all_cells_V": {"mean": -0.14, "standard_error": 0.072, "cells": 127, "mean_from_the_stack_with_no_layer": 0.128}, "r2SCAN": {"vacuum_step_hafnia_less_silica_eV": -1.556, "slab_gap_eV": 3.45, "highest_filled_state_shares": {"Si": 0.02, "O": 0.95, "Hf": 0.0, "Dy": 0.02, "Ge": 0.0}, "lowest_empty_state_shares": {"Si": 0.0, "O": 0.38, "Hf": 0.61, "Dy": 0.0, "Ge": 0.0}, "threshold_shift_V": 0.289, "largest_force_left_eV_per_angstrom": 0.069, "dopants": {"Dy": {"effective_coordination_number": 4.63, "oxygen_bond_angstrom": 2.23, "share_of_its_oxygens_on_Si": 0.55, "share_of_its_oxygens_on_Hf": 0.55}, "Ge": {"effective_coordination_number": 4.1, "oxygen_bond_angstrom": 1.768, "share_of_its_oxygens_on_Si": 0.32, "share_of_its_oxygens_on_Hf": 0.55}}, "Si_O_Si_bridges": 42, "oxygens_on_one_Si": 12, "O_O_bonds": 0}, "structure_from_the_learned_potentials": {"cell_angstrom": [10.5, 10.5, 29.0], "elements": "Si O Si O O O O O O Si O O Si O O O Si O O O Si O O O Si O O O O O Si O Si Si Si Si Si Si O O O O O Si Si O O O Si O O Si O Si Si O O Si O Si O O O O Si O O O O O Si O O O O Hf O O O O Hf O O Hf O Hf Hf O O O O O Hf O Hf O Hf O Hf Hf Hf O Hf O Hf O Hf O Hf O O Hf O O Hf O Hf O O O O O O Hf Hf Hf Hf O O O O Hf O O O O O O O O O Hf O O O O O Dy O Ge Ge O O O Ge O O Ge O Ge Ge O O O O Dy O", "tags": "11010110011110111000000011111010111100011100100100101001100110111001000112222112122212121111211211121212221122211211221112111221122222221111221211111111111111111111111", "positions_angstrom": [[7.56, 2.4, 14.056], [7.699, 1.258, 12.881], [9.562, 9.841, 6.421], [9.069, 4.162, 10.466], [8.583, 8.67, 5.813], [0.994, 2.197, 16.738], [0.995, 0.12, 12.667], [3.155, 3.699, 7.976], [9.185, 4.072, 5.716], [2.174, 6.334, 10.439], [2.226, 7.692, 9.618], [7.548, 8.33, 13.284], [7.145, 7.419, 9.553], [2.905, 9.26, 7.709], [3.858, 9.794, 10.101], [6.382, 3.524, 10.055], [2.509, 9.236, 9.363], [1.441, 1.63, 7.412], [7.373, 2.01, 5.896], [2.531, 6.176, 7.426], [7.741, 3.559, 6.347], [5.068, 5.57, 7.706], [2.299, 7.861, 5.486], [6.284, 1.317, 8.167], [0.188, 9.828, 11.522], [1.038, 3.041, 9.659], [8.246, 7.791, 10.712], [6.976, 5.243, 11.827], [6.338, 10.182, 11.241], [8.574, 0.166, 7.438], [5.095, 9.144, 10.964], [7.752, 3.458, 8.003], [3.423, 7.403, 13.017], [7.045, 2.423, 9.08], [7.502, 4.668, 10.413], [7.721, 0.572, 11.417], [7.122, 0.737, 6.911], [2.515, 6.272, 5.809], [0.587, 4.054, 7.432], [1.146, 9.846, 10.174], [7.883, 1.547, 10.138], [3.418, 5.468, 9.845], [2.121, 0.061, 5.508], [1.067, 1.28, 5.843], [1.188, 3.762, 13.631], [4.037, 5.784, 5.332], [10.129, 0.573, 5.509], [10.256, 8.375, 12.297], [3.575, 5.255, 8.26], [0.416, 9.106, 6.933], [8.585, 3.631, 13.615], [7.108, 8.424, 6.512], [0.678, 3.829, 12.079], [5.492, 5.781, 6.146], [1.964, 9.177, 6.383], [5.707, 7.908, 10.1], [2.411, 6.654, 11.989], [1.657, 3.068, 8.148], [7.347, 8.009, 8.072], [0.213, 4.122, 10.596], [7.332, 5.846, 9.336], [6.373, 9.893, 6.353], [2.756, 3.498, 13.787], [0.754, 5.614, 10.196], [8.697, 7.768, 12.256], [0.985, 2.749, 5.134], [1.237, 5.369, 5.26], [9.16, 10.313, 11.284], [6.233, 7.219, 5.88], [6.572, 4.59, 5.82], [0.334, 4.105, 5.831], [3.964, 2.684, 16.419], [0.925, 9.517, 19.645], [2.46, 8.181, 22.046], [0.697, 3.248, 23.861], [4.209, 7.067, 22.332], [5.955, 5.661, 21.847], [0.68, 1.538, 20.033], [4.171, 1.586, 20.203], [7.713, 0.441, 23.798], [6.056, 0.151, 19.726], [4.205, 3.252, 23.859], [0.704, 0.439, 23.803], [4.203, 1.816, 22.334], [2.389, 3.721, 18.459], [0.709, 7.065, 22.339], [9.324, 5.482, 19.734], [7.701, 3.25, 23.857], [7.692, 6.716, 20.282], [6.75, 5.806, 14.529], [7.672, 4.224, 20.042], [4.286, 4.313, 19.972], [9.451, 4.4, 23.434], [7.555, 9.999, 16.641], [6.017, 5.469, 19.712], [2.447, 0.404, 21.849], [9.531, 0.073, 19.617], [5.401, 8.122, 15.524], [7.633, 2.852, 18.572], [2.451, 4.399, 23.434], [2.598, 0.129, 19.79], [5.953, 2.932, 22.039], [0.617, 7.954, 18.229], [4.202, 5.691, 23.8], [0.699, 1.814, 22.332], [4.215, 8.5, 23.861], [7.719, 8.356, 17.812], [1.003, 6.799, 19.899], [5.954, 4.401, 23.428], [7.709, 8.5, 23.858], [5.96, 8.184, 22.037], [3.506, 7.349, 15.904], [0.591, 4.342, 20.072], [9.452, 5.66, 21.853], [2.43, 5.237, 19.833], [9.344, 4.004, 18.187], [9.462, 9.652, 23.43], [9.462, 8.182, 22.045], [6.009, 1.562, 18.326], [9.668, 9.35, 17.925], [5.802, 9.285, 18.253], [0.714, 8.497, 23.866], [2.413, 8.038, 14.149], [4.35, 2.855, 18.483], [0.512, 2.914, 18.52], [7.704, 1.816, 22.328], [5.962, 9.649, 23.429], [5.969, 6.917, 18.298], [2.981, 0.927, 18.008], [5.956, 0.408, 21.847], [7.7, 5.693, 23.806], [7.709, 7.067, 22.333], [4.206, 0.441, 23.802], [2.45, 2.928, 22.049], [9.458, 0.407, 21.842], [2.445, 5.656, 21.851], [4.188, 6.339, 13.921], [9.215, 1.384, 17.96], [4.157, 6.809, 20.131], [0.748, 5.121, 14.39], [0.703, 5.689, 23.811], [2.46, 9.65, 23.434], [7.812, 1.545, 20.174], [9.451, 2.934, 22.04], [8.232, 7.551, 15.949], [4.398, 8.496, 12.29], [8.117, 1.916, 15.522], [4.458, 4.282, 14.784], [1.241, 7.426, 16.437], [0.829, 0.778, 14.279], [7.818, 5.13, 13.338], [9.109, 6.338, 12.99], [3.175, 8.129, 17.87], [0.378, 2.424, 14.169], [6.89, 7.581, 14.827], [10.114, 10.376, 15.219], [6.028, 4.052, 18.123], [4.616, 8.077, 18.87], [4.21, 9.47, 20.067], [8.87, 0.532, 16.306], [2.592, 1.619, 16.391], [3.77, 5.588, 16.468], [9.374, 6.895, 18.306], [6.114, 3.032, 14.143], [2.387, 0.496, 15.074], [0.355, 7.13, 14.484], [7.821, 9.525, 19.711]]}, "structure_after_r2SCAN": {"cell_angstrom": [10.5, 10.5, 29.0], "elements": "Si O Si O O O O O O Si O O Si O O O Si O O O Si O O O Si O O O O O Si O Si Si Si Si Si Si O O O O O Si Si O O O Si O O Si O Si Si O O Si O Si O O O O Si O O O O O Si O O O O Hf O O O O Hf O O Hf O Hf Hf O O O O O Hf O Hf O Hf O Hf Hf Hf O Hf O Hf O Hf O Hf O O Hf O O Hf O Hf O O O O O O Hf Hf Hf Hf O O O O Hf O O O O O O O O O Hf O O O O O Dy O Ge Ge O O O Ge O O Ge O Ge Ge O O O O Dy O", "tags": "11010110011110111000000011111010111100011100100100101001100110111001000112222112122212121111211211121212221122211211221112111221122222221111221211111111111111111111111", "positions_angstrom": [[8.065, 2.483, 13.948], [8.022, 1.336, 12.785], [9.562, 9.841, 6.421], [9.238, 4.192, 10.513], [8.583, 8.67, 5.813], [1.904, 2.252, 16.459], [1.408, 0.203, 12.467], [3.155, 3.699, 7.976], [9.185, 4.072, 5.716], [2.32, 6.379, 10.475], [2.496, 7.761, 9.72], [7.971, 8.424, 13.197], [7.31, 7.416, 9.564], [2.905, 9.26, 7.709], [4.118, 9.873, 9.957], [6.541, 3.492, 10.138], [2.712, 9.291, 9.343], [1.441, 1.63, 7.412], [7.373, 2.01, 5.896], [2.531, 6.176, 7.426], [7.741, 3.559, 6.347], [5.068, 5.57, 7.706], [2.299, 7.861, 5.486], [6.284, 1.317, 8.167], [0.474, 9.916, 11.422], [1.103, 3.084, 9.673], [8.508, 7.816, 10.618], [7.199, 5.251, 11.874], [6.574, 10.241, 11.205], [8.574, 0.166, 7.438], [5.306, 9.238, 10.902], [7.752, 3.458, 8.003], [3.64, 7.536, 12.936], [7.104, 2.406, 9.078], [7.66, 4.658, 10.443], [7.979, 0.608, 11.343], [7.122, 0.737, 6.911], [2.515, 6.272, 5.809], [0.587, 4.054, 7.432], [1.354, 9.945, 10.035], [8.069, 1.533, 10.022], [3.489, 5.443, 9.85], [2.121, 0.061, 5.508], [1.067, 1.28, 5.843], [1.576, 3.893, 13.595], [4.037, 5.784, 5.332], [10.129, 0.573, 5.509], [10.598, 8.447, 12.154], [3.575, 5.255, 8.26], [0.416, 9.106, 6.933], [9.086, 3.704, 13.492], [7.108, 8.424, 6.512], [1.021, 4.016, 12.057], [5.492, 5.781, 6.146], [1.964, 9.177, 6.383], [5.912, 7.914, 10.19], [2.623, 6.654, 12.026], [1.657, 3.068, 8.148], [7.347, 8.009, 8.072], [0.381, 4.219, 10.619], [7.451, 5.833, 9.365], [6.373, 9.893, 6.353], [3.164, 3.715, 13.729], [0.872, 5.725, 10.176], [9.06, 7.811, 12.137], [0.985, 2.749, 5.134], [1.237, 5.369, 5.26], [9.439, 10.39, 11.222], [6.233, 7.219, 5.88], [6.572, 4.59, 5.82], [0.334, 4.105, 5.831], [4.81, 2.753, 16.131], [1.842, 9.615, 19.471], [3.427, 8.25, 21.744], [1.664, 3.317, 23.559], [5.176, 7.136, 22.03], [6.922, 5.73, 21.545], [1.612, 1.622, 19.729], [5.106, 1.636, 19.881], [8.68, 0.51, 23.496], [6.972, 0.229, 19.445], [5.172, 3.321, 23.557], [1.67, 0.508, 23.502], [5.17, 1.886, 22.032], [3.334, 3.723, 18.221], [1.676, 7.134, 22.037], [10.264, 5.52, 19.447], [8.668, 3.319, 23.555], [8.624, 6.812, 19.954], [7.194, 5.906, 14.502], [8.597, 4.3, 19.742], [5.229, 4.366, 19.684], [10.418, 4.469, 23.132], [8.426, 9.984, 16.475], [6.944, 5.531, 19.409], [3.414, 0.473, 21.547], [10.451, 0.164, 19.362], [5.97, 8.255, 15.438], [8.558, 2.936, 18.258], [3.418, 4.468, 23.132], [3.548, 0.162, 19.487], [6.92, 3.001, 21.737], [1.523, 8.036, 18.107], [5.168, 5.76, 23.498], [1.666, 1.883, 22.03], [5.182, 8.569, 23.559], [8.633, 8.372, 17.678], [1.9, 6.862, 19.732], [6.921, 4.47, 23.126], [8.676, 8.569, 23.557], [6.926, 8.253, 21.735], [4.056, 7.438, 15.734], [1.54, 4.418, 19.76], [10.419, 5.729, 21.551], [3.388, 5.288, 19.534], [10.275, 4.069, 17.897], [10.429, 9.722, 23.128], [10.43, 8.251, 21.743], [6.947, 1.626, 18.032], [10.573, 9.385, 17.75], [6.703, 9.332, 18.025], [1.681, 8.566, 23.564], [2.702, 8.173, 14.095], [5.291, 2.911, 18.167], [1.444, 2.984, 18.227], [8.671, 1.885, 22.026], [6.929, 9.718, 23.127], [6.856, 6.975, 18.002], [3.911, 0.901, 17.662], [6.923, 0.476, 21.545], [8.667, 5.762, 23.504], [8.676, 7.136, 22.031], [5.173, 0.51, 23.5], [3.417, 2.997, 21.747], [10.424, 0.476, 21.54], [3.412, 5.725, 21.549], [4.556, 6.544, 13.809], [10.104, 1.444, 17.662], [5.085, 6.862, 19.836], [1.059, 5.174, 14.435], [1.67, 5.758, 23.509], [3.427, 9.719, 23.132], [8.763, 1.636, 19.877], [10.418, 3.004, 21.738], [8.945, 7.562, 15.715], [4.518, 8.686, 12.206], [8.699, 1.957, 15.375], [4.972, 4.463, 14.593], [1.985, 7.37, 16.337], [1.51, 0.868, 14.071], [8.204, 5.163, 13.289], [9.465, 6.381, 12.859], [3.953, 8.285, 17.724], [0.872, 2.457, 14.03], [7.443, 7.675, 14.764], [10.874, 10.429, 15.064], [6.948, 4.127, 17.818], [5.498, 8.147, 18.589], [5.146, 9.518, 19.841], [9.617, 0.623, 16.076], [3.474, 1.642, 16.084], [4.423, 5.702, 16.374], [10.3, 6.933, 18.04], [6.677, 3.229, 14.076], [3.154, 0.621, 14.697], [0.672, 7.189, 14.561], [8.73, 9.614, 19.477]]}, "notes_on_the_results": {"known_limit": "Where our DFT code holds a lanthanide's 4f shell in the core, it uses pslibrary's PAW files with an added f projector. That projector was set by agreement with VASP, so a repeat in VASP isn't wholly independent. "}, "run_times": ["melt and quench of 2 cells with the learned potential PET-MAD, 64 runs (167 atoms): 2,056 to 4,812 s each on 4 vCPUs (AMD EPYC, Intel Xeon).", "r²SCAN relaxation in our DFT code, 127 runs (167 atoms): 103 to 2,742 s each on 16 vCPUs (AMD EPYC, Intel Xeon).", "HSE06 single point in our DFT code, 4 runs (167 atoms): 572 to 2,752 s each on 16 vCPUs (AMD EPYC, Intel Xeon)."]}